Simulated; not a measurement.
{"formula": "OsP2", "space_group": "Pnnm", "property": "phonon spectrum", "method": {"name": "harmonic phonons by finite displacements in r²SCAN", "program": "The DFT code for the forces and phonopy 4.13 for the interpolation, with our own scripts for the force constants and sums", "known_error": "In our tests of r²SCAN on insulators without moments, the highest optical frequency at Γ, without any longitudinal shift, was typically 1.3% from the measured one (91 crystals) and the entropy at 298 K 1.2% (62), with nine in ten within about 6 and 4%, but one soft polar mode was 30% too low."}, "notes": ["The force constants are from frozen waves at 12 distinct wavevectors, on a superlattice that is at least 10 Å across.", "The LO–TO splitting is from Born charges and ε∞ found by perturbation theory with r²SCAN.", "The sums over the modes are given whether or not the crystal survives to each temperature, and leave out anharmonicity and thermal expansion.", "An instability between the calculated wavevectors could be missed, as could a weak one to a uniform strain.", "The Debye temperature is that of a Debye spectrum with the same mean frequency, and can lie far from the usual one, which rests on the sound waves.", "The dispersion's lines are in the reciprocal axes of the conventional cell, and run from Γ up to the wave that doubles the primitive cell. A point with * is interpolated, which is least sure for the lowest branches, and can make a real mode imaginary. At ζ = 0 the longitudinal modes have their shift for that direction.", "Wavevectors q are in the reciprocal axes of the conventional cell.", "The values leave out spin–orbit coupling."], "values": {"has_imaginary_modes": false, "highest_frequency_cm-1": 538, "optical_frequencies_at_gamma_cm-1": [157, 174, 179, 240, 255, 280, 285, 293, 299, 361, 363, 450, 453, 499, 538], "frequencies_at_zone_boundary_cm-1": {"q = (0, 1/2, 0)": [101, 101, 119, 119, 160, 160, 236, 236, 284, 284, 300, 300, 408, 408, 464, 464, 506, 506], "q = (1/2, 0, 1/2)": [108, 108, 163, 163, 213, 213, 270, 270, 352, 352, 389, 389, 392, 392, 458, 458, 477, 477], "q = (1/2, 0, 0)": [126, 126, 131, 131, 166, 166, 252, 252, 283, 283, 284, 284, 411, 411, 465, 465, 498, 498], "q = (1/2, 1/2, 0)": [127, 127, 129, 129, 191, 191, 268, 268, 268, 268, 276, 276, 396, 396, 480, 480, 483, 483], "q = (1/2, 1/2, 1/2)": [131, 131, 181, 181, 204, 204, 259, 259, 338, 338, 390, 390, 414, 414, 452, 452, 480, 480], "q = (0, 0, 1/2)": [139, 139, 181, 181, 213, 213, 280, 280, 356, 356, 380, 380, 398, 398, 445, 445, 467, 467], "q = (0, 1/2, 1/2)": [163, 163, 179, 179, 224, 224, 265, 265, 368, 368, 370, 370, 406, 406, 443, 443, 459, 459]}, "dispersion_cm-1": {"(ζ, 0, 0)": {"ζ = 0": [0, 0, 0, 157, 174, 179, 240, 255, 280, 285, 293, 321, 363, 422, 450, 453, 499, 538], "ζ = 1/8*": [37, 38, 55, 156, 175, 176, 241, 254, 280, 284, 291, 316, 367, 424, 450, 457, 497, 535], "ζ = 1/4*": [72, 74, 104, 151, 168, 178, 245, 253, 281, 282, 288, 304, 378, 429, 446, 468, 490, 526], "ζ = 3/8*": [104, 104, 140, 142, 154, 176, 249, 252, 281, 282, 285, 292, 394, 425, 452, 479, 482, 513], "ζ = 1/2": [126, 126, 131, 131, 166, 166, 252, 252, 283, 283, 284, 284, 411, 411, 465, 465, 498, 498]}, "(0, ζ, 0)": {"ζ = 0": [0, 0, 0, 157, 174, 179, 240, 255, 280, 293, 299, 305, 361, 404, 450, 453, 499, 538], "ζ = 1/8*": [24, 34, 53, 154, 171, 178, 237, 253, 283, 294, 297, 301, 365, 406, 449, 459, 498, 535], "ζ = 1/4*": [49, 66, 98, 142, 162, 176, 234, 248, 290, 292, 293, 297, 377, 413, 447, 474, 492, 528], "ζ = 3/8*": [75, 95, 124, 127, 152, 170, 233, 242, 286, 287, 296, 300, 393, 416, 450, 480, 491, 518], "ζ = 1/2": [101, 101, 119, 119, 160, 160, 236, 236, 284, 284, 300, 300, 408, 408, 464, 464, 506, 506]}, "(0, 0, ζ)": {"ζ = 0": [0, 0, 0, 157, 174, 179, 240, 280, 285, 293, 299, 361, 363, 378, 450, 453, 499, 538], "ζ = 1/8*": [50, 64, 86, 168, 176, 178, 267, 285, 292, 298, 305, 366, 368, 381, 451, 451, 493, 530], "ζ = 1/4": [93, 112, 155, 178, 178, 189, 284, 293, 318, 319, 331, 380, 381, 387, 445, 452, 476, 511], "ζ = 3/8*": [125, 135, 179, 181, 197, 208, 281, 286, 343, 351, 357, 389, 393, 394, 441, 456, 458, 488], "ζ = 1/2": [139, 139, 181, 181, 213, 213, 280, 280, 356, 356, 380, 380, 398, 398, 445, 445, 467, 467]}}, "density_of_states": {"bin_width_cm-1": 40, "percent_of_modes": [0, 1, 4, 12, 13, 4, 11, 10, 9, 8, 8, 15, 6, 0]}, "mean_frequency_cm-1": 304, "mean_frequency_by_element_cm-1": {"Os": 172, "P": 370}, "debye_temperature_of_the_mean_frequency_K": 584, "widest_gap_cm-1": 9, "branch_groups": [{"branches": 6, "range_cm-1": [0, 224], "kinetic_energy_percent": {"Os": 91}}, {"branches": 12, "range_cm-1": [233, 538], "kinetic_energy_percent": {"P": 96}}], "zero_point_energy_meV_per_atom": 56.6, "vibrational_free_energy_meV_per_atom": {"50 K": 56, "100 K": 55, "200 K": 46, "298 K": 29, "600 K": -61, "1000 K": -238}, "vibrational_entropy_J_per_K_mol_atoms": {"50 K": 0.8, "100 K": 4.2, "200 K": 12.8, "298 K": 20.4, "600 K": 36.0, "1000 K": 48.4}, "isochoric_heat_capacity_J_per_K_mol_atoms": {"50 K": 2.3, "100 K": 8.2, "200 K": 16.8, "298 K": 20.5, "600 K": 23.7, "1000 K": 24.5}, "isochoric_specific_heat_at_298_K_J_per_g_K": 0.244, "mean_on_site_force_constant_N_per_m": {"Os": 375, "P": 266}, "rms_displacement_along_one_axis_at_298_K_Å": {"Os": 0.043, "P": 0.054}, "rms_displacement_along_one_axis_at_0_K_Å": {"Os": 0.024, "P": 0.04}, "rms_displacement_by_axis_at_298_K_Å": {"Os": {"a": 0.045, "b": 0.043, "c": 0.042}, "P": {"a": 0.051, "b": 0.053, "c": 0.058}}}, "measured": ["Measured: heat capacity 71.14 J/(mol K), or 23.71 J/(K·mol of atoms) (orthorhombic, 298 K).", "Measured: heat capacity 71.14 J/(mol K) (orthorhombic, 298 K).", "Measured: heat capacity 23.71 J/(K·mol of atoms) (orthorhombic, 298 K).", "Measured: standard entropy 20 cal/(mol K), or 27.9 J/(K·mol of atoms) (298 K).", "Measured: standard entropy 82.01 J/(mol K) (orthorhombic, 298 K)."], "structure": {"cell": {"a": 5.101, "b": 5.909, "c": 2.943}, "sites": [["Os", "2a", 0, 0, 0], ["P", "4g", 0.1633, 0.3729, 0]], "relaxed_in": "r²SCAN", "starting_structure": "a measured one from the Crystallography Open Database"}, "ground_state": {"method": "r²SCAN", "program": "dft", "energy_above_hull_meV_per_atom": 0, "magnetic_order": "none"}, "notes_on_the_results": {"notes": ["The optical frequencies at Γ are without the shift of the longitudinal modes, which takes none above the highest.", "The zone's boundary is listed only where a wave doubles the cell. The softest mode there has 81% of its kinetic energy on Os and 19% on P, and moves the atoms mostly along c. Os moves furthest.", "The remaining notes are on the crystal's structure and ground state.", "At its size, the gap in r²SCAN is typically 20 to 40% too narrow, by our tests, and can be under half the real one."]}, "run_times": {"this_property": ["r²SCAN single point, 9 runs (6 atoms, 576 k-points): 13 to 29 s each on 4 vCPUs (AMD EPYC), summing to 3.9 min.", "r²SCAN single point, 34 runs: from 12 s (12 atoms, 288 k-points) to 35 s (24 atoms, 144 k-points) on 16 vCPUs (AMD EPYC), summing to 11 min.", "r²SCAN DFPT permittivity and Born charges with their ground state (6 atoms, 270 k-points, further k-points of its own for the field's response): 14 s on 16 vCPUs (Intel Xeon).", "phonopy, phonon spectrum and thermal properties from given force constants (6 atoms): 2 s on 4 vCPUs (AMD EPYC).", "phonopy, phonon density of states from given force constants (6 atoms): 2 s on 4 vCPUs (AMD EPYC).", "phonopy, phonon dispersion from given force constants (6 atoms): 2 s on 4 vCPUs (Intel Xeon).", "Together these used 3.3 vCPU-hours."]}}